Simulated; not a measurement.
{"formula": "SrCu5", "space_group": "P6/mmm", "property": "surface energy and work function", "of": {"face": "(1 0 -1 1)", "terminations": ["Cu, with Cu at 0.50 Å and Cu at 1.00 Å beneath it as cut", "SrCu2, with Cu at 1.00 Å beneath it as cut"]}, "method": {"name": "r²SCAN on a slab", "program": "dft", "known_error": "In our r²SCAN tests, work functions were 0.2 eV too low on average and up to 0.7 (37 faces of 16 crystals), and five elements' mean surface energies within 21% of measurement; compounds' are untested."}, "notes": ["The surface stress is rough: in our test on one face of a metal, it went from 0.8 to 1.9 N/m with the mesh and the thickness.", "The cut breaks 28.6 Cu–Cu (2.50 to 3.01 Å) and 28.6 Sr–Cu (3.01 to 3.28 Å) bonds per nm², for the two new faces together.", "The slab's two sides differ, so its energy and stress are their means, and any pair of numbers is in the order of the terminations.", "The slab is bare and stoichiometric. A learned potential (PET-OMat) chose its cut and starting positions, from which r²SCAN relaxed it, with its middle held. A reconstruction may have been missed, and no other thickness was tried."], "values": {"mean_surface_energy_J_per_m2": 1.23, "work_function_eV": [4.21, 2.6], "mean_tensile_surface_stress_averaged_over_directions_N_per_m": 1.3, "outer_atoms_move_out_from_slab_middle_A": [{"Cu": -0.11}, {"Cu": -0.2, "Sr": 0.2}]}, "structure": {"cell": {"a": 5.222, "c": 3.979}, "sites": [["Sr", "1a", 0, 0, 0], ["Cu", "2c", "1/3", "2/3", 0], ["Cu", "3g", 0.5, 0, 0.5]], "relaxed_in": "r²SCAN", "starting_structure": "a measured one from the Crystallography Open Database", "slab": {"atoms": 30, "thickness_A": 14.9, "surface_cell": {"a": 5.22, "b": 6.57, "gamma": 66.6}}}, "ground_state": {"method": "r²SCAN", "program": "dft", "energy_above_hull_meV_per_atom": 0, "magnetic_order": "none"}, "notes_on_the_results": {"notes": ["Another cut of this face gives 1.21 J/m², as the mean of its two sides.", "Another cut of this face gives 1.23 J/m²."]}, "run_times": {"this_property": ["The learned potential PET-OMat, first guess at the structure, which DFT may not use (6 atoms): 7 s on 4 vCPUs (AMD EPYC).", "The learned potential PET-OMat, screening and relaxations of candidate slabs, 3 runs (at most 112 atoms): from 38 s (1 face) to 2.9 min (12 faces) on 16 vCPUs (AMD EPYC), summing to 4.4 min.", "r²SCAN relaxation in a fixed cell, 5 runs (cell with vacuum): from 24 s (18 atoms, 70 k-points, 4 steps) to 3.3 min (60 atoms, 24 k-points, 4 steps) on 16 vCPUs (AMD EPYC), summing to 7.4 min.", "r²SCAN single point, 6 runs: from 21 s (24 atoms, 121 k-points, cell with vacuum) to 4.0 min (60 atoms, 54 k-points, cell with vacuum) on 16 vCPUs (AMD EPYC), summing to 10 min.", "r²SCAN single point, 3 runs (6 atoms): from 15 s (2,057 k-points) to 46 s (2,310 k-points) on 4 vCPUs (AMD EPYC), summing to 97 s.", "Together these used 6.0 vCPU-hours.", "These runs were for 5 cuts of its faces together."]}}